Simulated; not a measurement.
{"formula": "Sr2SmSbO6", "space_group": "P2_1/c", "property": "point defect", "of": {"defect": "W on Sb's site"}, "method": {"name": "HSE06 supercell at one k-point, with the atoms held where r²SCAN left them after a search in PBEsol, and corrected for its size", "program": "VASP 6.6.1, with our DFT code for the band gap and the permittivities, and pydefect 0.10.1 for the correction"}, "notes": ["Charges from +1 to −3 were calculated, in a supercell of 80 atoms whose images lie 11.7 Å apart. There, at one mean-value k-point, away from Γ, VASP relaxed 21 defect structures with PBEsol, and then, with r²SCAN, the best at each charge that the defect held. A relaxation stops, often at its first step in the second functional, once it is predicted to gain under 4 meV more in the first or 8 meV in the second, and that gain is counted. One that runs out of steps may have up to 50 meV left. The size correction (after Kumagai and Oba) uses a static permittivity of 15.8 to 18.6 by axis.", "Where W has a partly filled d or f shell, its levels are less sure, since its structures and spins come from semilocal functionals, and a hybrid too can misplace such a shell.", "Each charge's spin was chosen at a k-point that splits degenerate levels, and in PBEsol unless another came close there, so a higher one may be the true one. Only the nearest neighbours are listed, so longer bonds may be left out.", "Spin–orbit coupling is left out, though it is strong in the 5d shell of W, so any level or spin that involves that shell is less sure.", "The remaining notes are on the crystal's structure and ground state.", "Sm is calculated as trivalent, with its 4f electrons held in the core, so their moment and levels are left out. Its PAW file is pslibrary's, regenerated with an added f projector that was set by agreement with VASP.", "Sm's empty 4f level may really lie below the conduction band, and narrow the gap.", "The gap in r²SCAN is usually too narrow, unless a real 4f level lies inside it.", "The ground state's values with spin–orbit coupling are our DFT code's without it, plus the changes that VASP finds in r²SCAN, since our DFT code can't add it with our PAW files that hold 4f electrons in the core."], "caution": "Some of these results are doubtful; see the notes after them.", "structure": {"cell": {"a": 5.859, "b": 5.948, "c": 10.159, "beta": 124.89}, "sites": [["Sr", "4e", 0.2602, 0.0388, 0.7503], ["Sm", "2a", 0, 0, 0], ["Sb", "2d", 0.5, 0, 0.5], ["O", "4e", 0.1845, 0.0268, 0.2691], ["O", "4e", 0.2714, 0.6933, 0.0429], ["O", "4e", 0.3582, 0.2276, 0.0473]], "relaxed_in": "r²SCAN", "starting_structure": "a calculated one from the Materials Project"}, "values": {"host_band_gap_eV": 5.63, "stable_charges": null, "transition_levels": [{"charges": "+1/0", "above_valence_band_eV": 3.98, "below_conduction_band_eV": 1.65}, {"charges": "0/-1", "above_valence_band_eV": 4.52, "below_conduction_band_eV": 1.11}, {"charges": "-1/-3", "above_valence_band_eV": null, "below_conduction_band_eV": null}]}, "ground_state": {"method": "r²SCAN", "program": "our DFT code", "energy_above_hull_meV_per_atom": 0, "magnetic_order_without_4f_moments": "none"}, "notes_on_the_results": {"notes": ["VASP then ran HSE06 on five of the defect's structures and on the perfect cell, with the atoms held. Those are the states that were stable in r²SCAN or might become so, with any other spin that lay lowest in PBEsol but that neither of the two could hold, and the hybrid hasn't tested any other charge. The valence-band top is the perfect cell's highest level, moved by r²SCAN's step from its k-point to the true top, and the gap of 5.6 eV is HSE06's by our DFT code. These values leave out spin–orbit coupling, which hardly changes the ground state's gap. The 4f electrons of Sm are held in the core, so any band edge, level or trapping that they would bring is left out.", "The study in r²SCAN has these doubts. At a charge of −3, but for the move of the conduction-band bottom to HSE06's, electrons are bound hardly more deeply than in the perfect crystal, if at all, and may lie on the host. So that charge isn't counted. Whether a charge more negative than −1 is stable isn't known, since that turns on an energy that this method can't give. The hybrid ran only on its structures, so a level beside a charge of −3 isn't settled here either.", "As the Fermi level rises through the gap, the defect's charge seems to go from +1 to 0, then −1, then −3. (+1/0) lies 3.98 eV above the valence-band top and 1.65 eV below the conduction-band bottom. (0/−1) lies 4.52 eV above the valence-band top and 1.11 eV below the conduction-band bottom. (−1/−3) isn't settled, and came out 5.23 eV above the valence-band top and 0.40 eV below the conduction-band bottom. It takes more than one electron at once (negative U), and there the charge −2 lies 0.36 eV higher.", "Counting from the valence-band top, the study from r²SCAN's energies, in the same gap, has (+1/0) at 4.18 eV; (0/−1) at 4.72 eV; (−1/−3) at 5.29 eV. Not all of that study's levels are settled.", "At a charge of +1, it has 6 O at 1.94 Å, where Sb had 6 O at 2.00 Å. At a charge of 0, with one unpaired electron and 87% of the atoms' spin on one W, it has 6 O at 1.99 Å, where Sb had 6 O at 2.00 Å. At a charge of −1, with two unpaired electrons and 89% of the atoms' spin on one W, it has 6 O at 2.03 to 2.06 Å, where Sb had 6 O at 2.00 Å. At a charge of −3, with two unpaired electrons and 89% of the atoms' spin on one W, it has 6 O at 2.02 to 2.06 Å, where Sb had 6 O at 2.00 Å.", "HSE06 often makes so wide a gap too narrow, by a few tenths of an eV or, in the widest, by over 2 eV, so levels may lie further from one edge or both than is given, and one just inside the true gap may be missed.", "The remaining notes are on the crystal's structure and ground state.", "Learned potentials relaxed some other structures of this formula and put them higher, and DFT didn't calculate them, so one may still be lower."], "on_the_method": {"known_error": "Twenty donors' levels were 0.13 eV from measured ones on average, but the eight deeper than 0.1 eV were 0.3 off and the worst 1.2."}}, "run_times": {"this_property": ["Our DFT code, r²SCAN single point (20 atoms, 36 k-points): 9 s on 4 vCPUs (Intel Xeon).", "Our DFT code, HSE06 single point with band energies (20 atoms, 24 k-points, bands at 3 k-points): 2.2 min on 16 vCPUs (Intel Xeon).", "Our DFT code, r²SCAN single point with band energies (20 atoms, 64 k-points, bands at 4 k-points): 31 s on 4 vCPUs (Intel Xeon).", "Our DFT code, r²SCAN DFPT Γ-point phonons, permittivity and Born charges with their ground state (20 atoms, 36 k-points, 144-point k-mesh for the field's response in a reduced basis): 7.5 min on 16 vCPUs (AMD EPYC).", "pydefect, finite-size charge corrections, 28 runs: 2 to 4 s each on 4 vCPUs, summing to 64 s.", "Its runs, timed or not, include those on the perfect crystal, and the semilocal search for the defect's structures."]}}